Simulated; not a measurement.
{"formula": "YSc2Ir", "space_group": "Cmcm", "property": "magnetic ground state among collinear orders", "method": {"name": "r²SCAN", "program": "dft", "known_error": "On metals with no moment on V to Ni or in an f shell in our tests, it told rightly whether a magnet has a net moment or is an antiferromagnet in 4 of 7, gave moments to 7 of 18 that have no magnetic order, and made weak magnets' moments several times too large. Its competing phases and elements may have used any of our builds. Put on one zero, their energies agreed within 0.13 meV per atom in nine of ten, but about one magnetic run in fifty ended in another state."}, "notes": ["The moments are spins alone, and a site's is that within a sphere whose radius is about 0.4 of its atom's shortest bond.", "The values with spin–orbit coupling rest on a further run, with no atom moved and the spins started along c. All the others leave it out.", "The polarisation is averaged over about 0.1 eV."], "caution": "Some of these results are doubtful; see the notes after them.", "structure": {"cell": {"a": 3.823, "b": 11.601, "c": 8.373}, "sites": [["Y", "4c", 0, 0.0625, 0.25], ["Sc", "8f", 0, 0.3518, 0.0632], ["Ir", "4c", 0, 0.7563, 0.25]], "relaxed_in": "r²SCAN", "starting_structure": "a calculated one from the Alexandria database"}, "values": {"magnetic_order": "ferromagnetic", "kind_of_order_is_decided_in_this_method": false, "net_moment_μB_per_formula_unit": 0.94, "magnetisation_T": 0.12, "site_moments_μB": {"Y": 0.1, "Sc": 0.14}, "spin_polarisation_at_fermi_level_percent": 7, "with_spin_orbit": {"net_spin_moment_μB_per_formula_unit": 0.86}, "without_it_on_the_same_k_points": {"net_spin_moment_μB_per_formula_unit": 0.89}, "list_of_orders": [{"order": "parallel spins", "energy_meV_per_magnetic_atom": 0}, {"order": "no moments", "energy_meV_per_magnetic_atom": 13.8}]}, "ground_state": {"method": "r²SCAN", "program": "dft", "energy_above_hull_meV_per_atom": 61}, "notes_on_the_results": {"notes": ["By their coarse meshes of k-points, the list's energies can be several meV off.", "The magnetic order is undecided, since a rougher run with opposed spins, which are slight within the atomic spheres, ended near or below parallel spins and wasn't followed up. The values are for the lowest of the other states. DFT often gives a metal weak moments that the real one lacks, so this one's may not be real.", "No state is clearly lower than this one, of those found from eight collinear starts. The list's distances and energies, per Y or Sc atom, are from rougher runs with fewer k-points, on the structure relaxed from parallel spins. With the two compared states relaxed and with the full k-points, the best other state lies 11.8 meV per Y or Sc atom higher. One rougher run, whose opposed spins are slight within the atomic spheres, ended 2.3 meV per Y or Sc atom above parallel spins, and isn't counted among the other states. So parallel spins may lead by less or not at all."]}}